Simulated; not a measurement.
{"formula": "Fr2ThBr6", "space_group": "Fm-3m", "property": "band gap", "method": {"name": "HSE06, without phonons or spin–orbit coupling, but for the values that name the coupling", "program": "dft"}, "notes": ["The change that spin–orbit coupling makes to the gap is from HSE06 made self-consistent with it.", "The remaining notes are on the crystal's structure and ground state.", "Nearly all the compounds of Fr from which the hull is built are copies of like elements' compounds, so a missing competing phase is likelier than usual."], "structure": {"cell": {"a": 11.192}, "sites": [["Fr", "8c", 0.25, 0.25, 0.25], ["Th", "4a", 0, 0, 0], ["Br", "24e", 0.2533, 0, 0]], "relaxed_in": "r²SCAN+rVV10", "starting_structure": "a guess, made by putting other elements into another crystal's structure, with its cell estimated from like compounds, by learned potentials and a fit to DFT's volumes"}, "values": {"band_gap_eV": 5.3, "gap_type": "direct", "valence_top_at": "Γ", "conduction_bottom_at": "Γ", "least_direct_gap_eV": 5.3, "band_gap_with_spin_orbit_eV": 5.13, "least_direct_gap_with_spin_orbit_eV": 5.13}, "ground_state": {"method": "r²SCAN+rVV10", "program": "dft", "energy_above_hull_meV_per_atom": 0, "band_gap_eV": 4.46, "band_gap_with_spin_orbit_eV": 4.33, "magnetic_order": "none"}, "notes_on_the_results": {"on_the_method": {"known_error": "In our tests on ten ionic halides to which it gave 4 to 6 eV, HSE06 was 1.1 to 2.6 eV narrower than the measured band gap."}}, "run_times": {"this_property": ["HSE06 single point with band energies, 2 runs (9 atoms, 16 k-points): 10 s (bands at 1 k-point) and 23 s (bands at 2 k-points) on 16 vCPUs (Intel Xeon).", "HSE06+SOC single point with band energies (9 atoms, 16 k-points, bands at 1 k-point): 2.8 min on 32 vCPUs (Intel Xeon).", "Together these used 97 vCPU-minutes."]}}